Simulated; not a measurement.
{"molecule": "SnMe2Br2", "what": "The cross section and rate for the ionisation of dibromodimethyltin by electrons, with its polarisability, in the gas", "formula": "C2H6Br2Sn", "ligands": {"Me": "methyl"}, "about": "Each species is calculated as one molecule in vacuum, in its lowest form found. Molecules are chosen to fill series, and some have never been made.", "series": ["The ions of MMe2Br2, in the gas", "The ions of SnBr2X2, in the gas", "The ions of SnMe2X2, in the gas", "The ions of SnMeₙBr2, in the gas", "The ions of SnMe₄₋ₙBrₙ, in the gas", "The ions of SnMe2Brₙ, in the gas"], "method": {"structure": "The lowest form found of the neutral, a singlet, from starts that the learned potential OrbMol-v2 proposed. It was relaxed in ωB97X-D3(BJ), in PySCF.", "cross_section": "The binary-encounter-Bethe (BEB) model of Kim and Rudd (Phys. Rev. A 50, 3954), a formula with no fitted constant, on the binding and kinetic energies of Hartree–Fock orbitals from PySCF 2.15.1. Those are in def2-TZVP. The level with the largest share (94%) of the orbital that ωB97X-D3(BJ)'s ion lacks is moved to ωB97M-V's vertical ionisation energy, as is any that lies above that, and the others keep Hartree–Fock's energies, which are often too deep. The rates depend strongly on those levels, so they're rougher than the peak. It's the total over all the ions that a collision gives, but leaves out excitation followed by autoionisation. Orbitals of like energies are listed together. Atoms beyond Ne have that basis uncontracted, and SBKJC core potentials, after Huo and Kim (Chem. Phys. Lett. 319, 576). Ionisation from those cores is left out.", "on_G₀W₀'s_levels": "The same sum, on ωB97X-D3(BJ)'s orbitals in that basis, with their binding energies from PySCF's G₀W₀ (density-fitted, by analytic continuation), and with no level moved. Each estimates a band of the photoelectron spectrum, without spin–orbit coupling, though beyond about 20 eV a real band often breaks up into satellites. Levels that DFT puts deeper than 40 eV only keep DFT's energies, and are marked so. A level's make-up is Löwdin's, in the free atoms' orbitals.", "dipole_and_polarisability": "ωB97M-V without its VV10 term, in PySCF, with all electrons in x2c-TZVPPall and diffuse functions. The polarisability is the electronic part alone, from the dipole in small static fields."}, "checks_against_measurements": ["On 13 measured peak cross sections of main-group molecules (etchants, CO2 and halides of Si, Ga, Ge and Sn), BEB on Hartree–Fock's levels is off by a mean of 1.54 Å² (20.6%), and it misses the limits that were set beforehand (20% in values, 50% in their differences, and 85% of those with the right sign). Its mean signed error is -9.8%, and its largest is 3.71 Å². Its differences between related molecules are 38% off, and 10 of the 11 that are clearly not zero have the right sign. On those 13, BEB on G₀W₀'s levels is off by 22.7%, and misses the limits too. On 7 more (alcohols, oxides of nitrogen and C2H2), which are too few to judge, the two are off by 12.5% and 20.6%, or 16.1% and 19.5% with a rough value for SiMe4.", "The rates, and the cross sections away from the peak, aren't checked.", "On 240 measured photoelectron bands up to 20 eV, of 50 small closed-shell molecules with no metal (matched in order), G₀W₀ is off by a mean of 0.24 eV (1.6%) and at most 1.0 eV, which passes the limit of 3% that was set beforehand. On 58 measured first bands of closed shells, many with heavy atoms, G₀W₀ is off by a mean of 0.15 eV (1.3%) and at most 0.5 eV, which passes the limit of 3% that was set beforehand. Radicals' aren't checked.", "On 16 measured polarisabilities (of hydrides, halides, three metallocenes and OsO4), ωB97M-V is off by a mean of 0.31 Å³ (3.6%), which passes the limit of 6% that was set beforehand, as do its trends. It had no case like this one, so this counts as unchecked."], "vertical_ionisation_energy_eV": {"ωB97M-V": 10.06, "PBE0-D3(BJ)": 9.61, "r²SCAN-D4": 9.38, "B2GP-PLYP-D3(BJ)": 9.85, "CCSD(T)": 10.06}, "Hartree–Fock_orbitals_[binding_eV,kinetic_eV,electrons]": [[10.8, 22.3, 2, "moved to the ionisation energy"], [11.0, 18.4, 2], [11.2, 18.5, 4], [12.5, 18.0, 4], [12.5, 20.2, 2], [15.9, 25.3, 8], [17.1, 15.6, 2], [26.0, 31.7, 4], [27.7, 13.1, 4], [305.9, 435.9, 4]], "BEB_cross_section_Å²": {"12 eV": 0.66, "15 eV": 3.08, "20 eV": 7.36, "30 eV": 12.8, "50 eV": 16.8, "70 eV": 17.1, "100 eV": 16.2, "200 eV": 12.2, "500 eV": 6.88, "1000 eV": 4.1}, "its_peak": {"eV": 64, "Å²": 17.2}, "BEB_rate_coefficient_for_Maxwellian_electrons_m³_per_s": {"kT = 2 eV": {"value": 4.5e-16, "with_the_methods'_highest_and_lowest_ionisation_energies": [4.5e-16, 5.2e-16]}, "kT = 3 eV": {"value": 3.9e-15, "with_the_methods'_highest_and_lowest_ionisation_energies": [3.9e-15, 4.3e-15]}, "kT = 5 eV": {"value": 2.6e-14, "with_the_methods'_highest_and_lowest_ionisation_energies": [2.6e-14, 2.7e-14]}, "kT = 10 eV": {"value": 1.3e-13, "with_the_methods'_highest_and_lowest_ionisation_energies": [1.3e-13, 1.3e-13]}}, "on_G₀W₀'s_levels": {"G₀W₀_levels_[binding_eV,kinetic_eV,electrons,make-up]": [[10.3, 22.7, 2, "64% Br 4p, 30% C 2p"], [10.4, 18.6, 2, "99% Br 4p"], [10.7, 18.7, 4, "92% Br 4p"], [11.8, 21.0, 2, "43% C 2p, 30% Br 4p"], [11.9, 18.5, 4, "68% Br 4p"], [14.9, 25.5, 8, "58% C 2p, 36% H 1s"], [16.0, 16.0, 2, "33% Sn 5s, 28% C 2p"], [22.9, 32.4, 4, "50% C 2s, 36% H 1s"], [23.5, 13.5, 2, "90% Br 4s"], [24.1, 12.7, 2, "80% Br 4s"], [280.0, 435.5, 4, "99% C 1s", "DFT's"]], "BEB_cross_section_Å²": {"12 eV": 0.967, "15 eV": 3.77, "20 eV": 8.62, "30 eV": 14.6, "50 eV": 18.6, "70 eV": 18.9, "100 eV": 17.7, "200 eV": 13.2, "500 eV": 7.42, "1000 eV": 4.41}, "its_peak": {"eV": 62, "Å²": 19.0}, "BEB_rate_coefficient_for_Maxwellian_electrons_m³_per_s": {"kT = 2 eV": 5.8e-16, "kT = 3 eV": 4.8e-15, "kT = 5 eV": 3.1e-14, "kT = 10 eV": 1.5e-13}, "agreement": "Its first level, at 10.26 eV, is 1% above ωB97M-V's vertical ionisation energy without its spin–orbit shift. Its peak is 10% above that on Hartree–Fock's levels, and its rate at kT = 3 eV is 24% above theirs."}, "in_ωB97M-V": {"dipole_moment_D": 3.46, "mean_polarisability_Å³": 16.2}, "atoms_in_ωB97X-D3(BJ)_Å": "Sn 0.000 0.000 0.000; C 1.186 -1.036 -1.410; H 1.857 -0.322 -1.888; H 0.546 -1.494 -2.163; H 1.772 -1.804 -0.905; C -1.449 -1.044 1.131; H -0.962 -1.810 1.735; H -1.955 -0.334 1.783; H -2.175 -1.506 0.462; Br -1.164 1.806 -1.203; Br 1.526 1.100 1.590", "run_times": ["ωB97X-D3(BJ) relaxations of a neutral species, with its vibrations, and its single points in four functionals and with spin–orbit coupling, and its ions at that structure, its Hartree–Fock orbitals and its dipole in small fields, in PySCF (11 atoms): 836 s on 8 vCPUs (AMD EPYC).", "ωB97X-D3(BJ) single points of a neutral and its cation, with the neutral's Hartree–Fock orbitals and G0W0 levels, in PySCF (11 atoms): 125 s on 8 vCPUs (AMD EPYC)."]}